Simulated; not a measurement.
{"formula": "Ag6Zn7", "space_group": "R-3m", "property": "Bader charges", "method": {"name": "r²SCAN, with Bader's analysis of the density", "program": "our DFT code", "known_error": "In our tests on over 100 crystals, our DFT code's and VASP's mean charges of an element differed by 0.01 e in the median, and by about 0.3 e at most, in perchlorates, where our DFT code's match a calculation with all the electrons."}, "notes": ["Sites are numbered by element in the order of the structure's list, and are given only where an element's atoms differ by 0.05 e or more.", "A Bader charge is not an oxidation state: in a salt it's usually smaller, and in an alloy it also counts how the atoms share the space.", "Our own script averages the atoms' charges, and gives any maximum of the density on a bond between two like atoms of a non-metal or metalloid to those atoms.", "Electrons between the atoms, as in an electride, count as an atom's unless the density has a maximum there."], "structure": {"cell": {"a": 5.067, "c": 27.039}, "sites": [["Ag", "6c", 0, 0, 0.1668], ["Ag", "6c", 0, 0, 0.3456], ["Ag", "6c", 0, 0, 0.4507], ["Zn", "3a", 0, 0, 0], ["Zn", "18h", 0.1654, 0.8346, 0.7445]], "relaxed_in": "r²SCAN", "starting_structure": "a calculated one from the Alexandria database"}, "values": {"mean_charges_e": {"Ag": -0.13, "Zn": 0.11}, "charges_of_unlike_sites_e": {"Ag1": -0.09, "Ag2": -0.11, "Ag3": -0.18, "Zn1": 0.06, "Zn2": 0.12}, "mean_basin_volumes_Å3": {"Ag": 18.0, "Zn": 13.2}}, "ground_state": {"method": "r²SCAN", "program": "our DFT code", "energy_above_hull_meV_per_atom": 0, "magnetic_order": "none"}, "run_times": {"this_property": ["Our DFT code, r²SCAN single point with Bader charges (13 atoms, 500 k-points): 40 s on 4 vCPUs (Intel Xeon)."]}}